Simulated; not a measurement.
{"material": "amorphous SiO₂/largely crystalline HfO₂ with an oxide layer of P, at 3.6×10¹⁴ cations/cm²", "family": "thinner and thicker dipole layers between amorphous silica and largely crystalline hafnia", "design": {"dopant": "P", "codopant": null, "share": 50, "cations": 4}, "added_cations_1e14_per_cm2": {"P": 3.63}, "method": "Learned potentials made this structure. NEP89 quenched the two films, and PET-MAD relaxed them, and then, with every mass set to 25 u, melted the middle of the stack at 5000 K, held it at 3200 K for 4.5 ps, cooled it to 1400 K in 9 ps and then to 100 K, and relaxed it. r²SCAN at 500 eV (PAW, Γ point, dipole correction) then relaxed it for up to 12 steps, towards 0.12 eV/Å. Atoms tagged 0 stayed where the potentials put them, and those tagged 2 moved as one body. The undoped stacks' and crystalline oxides' values were calculated beforehand in the DFT code, with the same PAW files. A threshold shift is the vacuum step of a blank, which is the same stack with a layer of HfO₂, less this stack's. In trials with P alone, at eight cations a cell, no chain of bonds joined the silica to the hafnia in 3 of 16 cells. The shift of such a cell is that of two separate faces with the oxide between them, and not of a bonded gate stack. The blank's layer has as many cations as this one. What HSE06 adds to the blank is taken from a blank with eight. No cell was tested for whether bonds still join the silica to the hafnia.", "check_against_measurements": "At this dose the method failed its check. With La, Al and Y, mean shifts from the blank were 0.165 V off, where predicting no shift gives 0.166, though the three came out in the measured order. From the stack with no layer, which wasn't the check's zero, they were 0.05 V off. The measured values were interpolated or scaled from other doses, and the other elements and quantities are unchecked at this one. No measured shift was compared for P.", "limits": "There is no silicon channel, gate metal or fixed charge, and the layer was put at the interface by hand. The potentials have no explicit long-range electrostatics. PET-MAD's energies favour large dipoles more than r²SCAN's do, so it probably exaggerates differences between layers. The slab's free faces can set its gap. The melt's height is fixed by an assumed volume for each oxide, which the added thickness mostly repeats.", "note": "This is one small glass. Its step scatters from glass to glass by 0.6 to 1.2 V, depending on the layer, so only the mean of many is a prediction. A state's shares are as the DFT code divides it among the atoms, and another division would give other shares.", "zero_of_the_shifts": "The blank only adds HfO₂ to HfO₂, which should shift nothing, yet its vacuum step lies 0.21 ± 0.05 V from that of the stack with no layer, for an unknown cause. So the zero of these shifts is unsure by about that much, and those from the blank were mostly more negative than the measured ones.", "threshold_shift_of_all_cells_V": {"mean": -0.43, "standard_error": 0.091, "cells": 123, "mean_from_the_stack_with_no_layer": -0.207}, "r2SCAN": {"vacuum_step_hafnia_less_silica_eV": 1.204, "slab_gap_eV": 2.88, "highest_filled_state_shares": {"Si": 0.0, "O": 0.95, "Hf": 0.04, "P": 0.0}, "lowest_empty_state_shares": {"Si": 0.33, "O": 0.67, "Hf": 0.0, "P": 0.0}, "threshold_shift_V": -2.647, "largest_force_left_eV_per_angstrom": 0.105, "dopants": {"P": {"effective_coordination_number": 3.92, "oxygen_bond_angstrom": 1.534, "share_of_its_oxygens_on_Si": 0.31, "share_of_its_oxygens_on_Hf": 0.69}}, "Si_O_Si_bridges": 43, "oxygens_on_one_Si": 9, "O_O_bonds": 0}, "structure_from_the_learned_potentials": {"cell_angstrom": [10.5, 10.5, 28.0], "elements": "Si O O O O O O Si O Si O O Si O Si Si O O O O O O O Si O Si Si Si O Si O O Si O Si O O O Si Si O O O O O O Si Si O O O O O O Si Si O O O O O Si Si O O O O Si O Si O Si Hf O O Hf O O Hf Hf Hf O O Hf O O Hf O O O O O O Hf Hf O O Hf O O O O O O O O Hf O O Hf O O Hf Hf O O Hf O O O O O O Hf O Hf O O O Hf O O O Hf Hf Hf Hf O O O O O Hf Hf O O P P O O O P O O O O P O", "tags": "11101010101011101001100101010110001111101001011000011100110100110100000121111222111222112121221211121112111222122122121122212111121221212121222211111111111111", "positions_angstrom": [[8.118, 3.459, 11.33], [2.951, 10.381, 10.88], [0.573, 6.12, 12.972], [4.388, 4.452, 5.917], [2.885, 7.79, 11.484], [7.135, 4.186, 5.85], [9.159, 2.665, 10.392], [8.097, 5.47, 6.226], [7.179, 2.383, 12.024], [2.338, 1.19, 5.661], [6.49, 1.329, 9.644], [5.652, 2.505, 7.294], [5.556, 7.293, 9.466], [7.259, 6.767, 9.533], [10.24, 5.23, 11.915], [0.326, 8.301, 8.286], [8.197, 8.158, 11.555], [5.387, 7.601, 7.895], [7.51, 8.94, 6.828], [6.718, 10.276, 11.835], [3.51, 4.485, 13.719], [2.685, 3.723, 7.629], [7.8, 0.941, 7.419], [0.248, 2.709, 10.514], [9.202, 10.196, 5.273], [6.351, 1.209, 11.262], [0.176, 9.542, 5.604], [2.777, 3.09, 13.66], [9.549, 5.746, 5.525], [3.378, 1.434, 11.085], [9.69, 6.18, 10.676], [5.148, 8.707, 5.633], [6.307, 1.23, 8.066], [0.181, 9.492, 7.218], [2.082, 9.032, 10.869], [4.879, 6.657, 12.944], [9.416, 8.252, 9.122], [4.648, 6.159, 10.202], [7.33, 5.165, 8.915], [5.132, 10.328, 5.889], [8.879, 4.43, 12.37], [1.743, 5.409, 5.689], [5.978, 4.854, 8.131], [0.687, 4.086, 11.246], [0.517, 6.892, 7.496], [3.31, 2.035, 9.567], [4.406, 7.189, 11.548], [0.481, 6.482, 5.922], [0.49, 7.967, 5.136], [2.345, 2.781, 5.204], [3.814, 0.568, 5.344], [5.333, 8.353, 10.66], [1.475, 8.638, 9.402], [2.68, 2.365, 12.194], [2.765, 4.144, 6.059], [6.256, 7.944, 6.564], [7.304, 4.332, 10.247], [8.026, 9.298, 13.963], [8.501, 5.274, 7.801], [4.854, 1.478, 11.643], [6.557, 0.323, 5.226], [7.849, 10.387, 6.157], [7.988, 9.517, 12.436], [0.844, 9.401, 11.91], [1.267, 0.123, 5.032], [0.835, 2.614, 9.049], [5.297, 0.058, 7.515], [2.272, 2.344, 8.375], [1.971, 1.234, 7.245], [5.749, 4.013, 6.74], [7.004, 6.656, 5.946], [8.729, 7.403, 10.283], [9.924, 2.183, 22.533], [1.404, 0.557, 19.241], [3.603, 5.434, 16.986], [4.256, 8.829, 16.999], [7.992, 7.508, 19.4], [3.526, 3.932, 22.96], [2.083, 7.431, 21.438], [4.674, 5.68, 22.526], [5.525, 5.41, 17.965], [7.18, 0.484, 19.384], [6.036, 5.169, 15.946], [9.922, 5.682, 22.542], [5.924, 5.681, 20.941], [5.966, 0.43, 22.907], [0.489, 2.554, 18.903], [6.955, 1.842, 17.079], [8.774, 7.434, 22.968], [0.948, 3.359, 16.964], [8.777, 0.439, 22.968], [10.03, 5.624, 17.283], [8.775, 3.931, 22.963], [4.672, 9.178, 22.532], [0.894, 9.132, 18.652], [0.673, 9.176, 20.956], [9.946, 9.176, 17.429], [8.239, 5.264, 16.231], [4.281, 7.687, 15.412], [0.717, 3.934, 22.906], [4.964, 10.215, 18.416], [5.367, 7.493, 18.232], [1.901, 4.046, 19.211], [3.201, 9.179, 21.144], [5.384, 3.659, 18.816], [0.364, 0.651, 13.709], [0.327, 2.128, 15.461], [8.453, 2.184, 21.144], [0.717, 0.433, 22.906], [7.339, 7.433, 21.434], [9.662, 3.962, 19.455], [3.525, 7.431, 22.958], [9.924, 9.182, 22.543], [4.41, 5.862, 14.894], [8.452, 9.185, 21.157], [3.198, 5.681, 21.143], [8.74, 8.896, 15.824], [0.68, 2.182, 20.95], [1.535, 5.967, 15.378], [0.915, 6.986, 18.899], [0.672, 5.686, 20.954], [3.204, 2.18, 21.149], [5.966, 3.938, 22.906], [5.616, 1.667, 18.634], [3.526, 0.429, 22.962], [6.75, 9.061, 18.756], [1.226, 3.184, 14.13], [7.13, 9.397, 16.908], [9.668, 5.314, 14.737], [7.34, 0.434, 21.44], [2.462, 8.729, 17.609], [8.451, 5.684, 21.153], [5.965, 7.427, 22.902], [9.457, 5.917, 19.163], [7.337, 3.934, 21.434], [1.628, 5.276, 17.514], [4.672, 2.181, 22.539], [7.982, 7.114, 15.917], [5.926, 2.187, 20.956], [7.585, 5.249, 18.147], [0.716, 7.433, 22.916], [5.926, 9.177, 20.949], [2.088, 3.93, 21.434], [2.089, 0.43, 21.435], [3.611, 2.124, 14.714], [9.384, 1.65, 17.94], [0.154, 0.244, 12.304], [3.412, 1.251, 16.002], [4.096, 10.435, 15.721], [8.979, 0.765, 15.715], [10.374, 7.781, 14.763], [8.428, 1.792, 16.748], [0.638, 1.29, 11.253], [9.185, 0.044, 11.912], [1.872, 1.027, 16.109], [3.988, 1.953, 17.218], [0.285, 6.343, 14.568], [8.838, 3.11, 15.993]]}, "structure_after_r2SCAN": {"cell_angstrom": [10.5, 10.5, 28.0], "elements": "Si O O O O O O Si O Si O O Si O Si Si O O O O O O O Si O Si Si Si O Si O O Si O Si O O O Si Si O O O O O O Si Si O O O O O O Si Si O O O O O Si Si O O O O Si O Si O Si Hf O O Hf O O Hf Hf Hf O O Hf O O Hf O O O O O O Hf Hf O O Hf O O O O O O O O Hf O O Hf O O Hf Hf O O Hf O O O O O O Hf O Hf O O O Hf O O O Hf Hf Hf Hf O O O O O Hf Hf O O P P O O O P O O O O P O", "tags": "11101010101011101001100101010110001111101001011000011100110100110100000121111222111222112121221211121112111222122122121122212111121221212121222211111111111111", "positions_angstrom": [[8.062, 3.365, 11.29], [2.893, 10.332, 10.888], [0.366, 6.138, 12.914], [4.388, 4.452, 5.917], [2.802, 7.702, 11.432], [7.135, 4.186, 5.85], [9.112, 2.596, 10.342], [8.097, 5.47, 6.226], [7.133, 2.298, 12.012], [2.338, 1.19, 5.661], [6.414, 1.411, 9.625], [5.652, 2.505, 7.294], [5.501, 7.212, 9.456], [7.216, 6.72, 9.503], [10.132, 5.168, 11.872], [0.326, 8.301, 8.286], [8.123, 8.05, 11.514], [5.387, 7.601, 7.895], [7.51, 8.94, 6.828], [6.623, 10.189, 11.558], [3.042, 4.499, 13.582], [2.685, 3.723, 7.629], [7.8, 0.941, 7.419], [0.204, 2.635, 10.527], [9.202, 10.196, 5.273], [6.256, 1.185, 11.23], [0.176, 9.542, 5.604], [2.402, 3.066, 13.493], [9.549, 5.746, 5.525], [3.323, 1.388, 11.038], [9.598, 6.071, 10.577], [5.148, 8.707, 5.633], [6.307, 1.23, 8.066], [0.181, 9.492, 7.218], [2.035, 8.979, 10.857], [4.742, 6.44, 12.864], [9.409, 8.224, 9.113], [4.553, 6.068, 10.106], [7.333, 5.129, 8.917], [5.132, 10.328, 5.889], [8.796, 4.345, 12.32], [1.743, 5.409, 5.689], [5.978, 4.854, 8.131], [0.605, 4.047, 11.213], [0.517, 6.892, 7.496], [3.347, 1.938, 9.493], [4.297, 7.046, 11.504], [0.481, 6.482, 5.922], [0.49, 7.967, 5.136], [2.345, 2.781, 5.204], [3.814, 0.568, 5.344], [5.258, 8.227, 10.674], [1.495, 8.628, 9.35], [2.515, 2.382, 11.994], [2.765, 4.144, 6.059], [6.256, 7.944, 6.564], [7.253, 4.25, 10.209], [7.624, 9.254, 13.827], [8.501, 5.274, 7.801], [4.772, 1.456, 11.668], [6.557, 0.323, 5.226], [7.849, 10.387, 6.157], [7.809, 9.432, 12.315], [0.735, 9.289, 11.82], [1.267, 0.123, 5.032], [0.85, 2.569, 9.077], [5.297, 0.058, 7.515], [2.272, 2.344, 8.375], [1.971, 1.234, 7.245], [5.749, 4.013, 6.74], [7.004, 6.656, 5.946], [8.695, 7.345, 10.243], [9.278, 2.052, 22.319], [0.874, 0.455, 19.033], [3.213, 5.346, 16.885], [3.799, 8.764, 16.778], [7.485, 7.386, 19.199], [2.88, 3.801, 22.745], [1.438, 7.3, 21.224], [4.028, 5.549, 22.312], [5.138, 5.34, 17.838], [6.692, 0.385, 19.16], [5.644, 5.072, 15.823], [9.276, 5.551, 22.327], [5.278, 5.55, 20.727], [5.32, 0.299, 22.693], [-0.042, 2.452, 18.695], [6.512, 1.713, 16.792], [8.128, 7.302, 22.754], [0.469, 3.35, 16.749], [8.132, 0.308, 22.753], [9.628, 5.656, 17.164], [8.129, 3.8, 22.749], [4.027, 9.047, 22.317], [0.457, 9.027, 18.467], [0.028, 9.045, 20.742], [9.462, 9.051, 17.303], [7.872, 5.208, 16.052], [3.869, 7.612, 15.179], [0.071, 3.803, 22.692], [4.495, 10.138, 18.172], [4.888, 7.429, 18.035], [1.361, 3.927, 19.033], [2.556, 9.048, 20.93], [5.114, 3.572, 18.662], [0.202, 0.471, 13.66], [-0.073, 2.095, 15.303], [7.807, 2.052, 20.93], [0.072, 0.301, 22.692], [6.693, 7.302, 21.22], [9.123, 3.83, 19.212], [2.88, 7.299, 22.744], [9.279, 9.051, 22.329], [4.013, 5.766, 14.826], [7.806, 9.054, 20.943], [2.552, 5.55, 20.928], [8.29, 8.795, 15.685], [0.034, 2.05, 20.736], [1.209, 5.988, 15.328], [0.64, 6.916, 18.826], [0.026, 5.554, 20.74], [2.559, 2.048, 20.935], [5.321, 3.806, 22.692], [5.192, 1.578, 18.406], [2.88, 0.298, 22.748], [6.271, 8.954, 18.575], [0.825, 3.056, 13.873], [6.666, 9.272, 16.718], [9.393, 5.288, 14.625], [6.694, 0.302, 21.225], [1.984, 8.712, 17.317], [7.805, 5.553, 20.939], [5.32, 7.296, 22.688], [8.956, 5.801, 19.034], [6.691, 3.803, 21.22], [1.217, 5.244, 17.424], [4.027, 2.05, 22.324], [7.543, 7.015, 15.585], [5.281, 2.056, 20.742], [7.191, 5.198, 17.94], [0.07, 7.302, 22.702], [5.281, 9.046, 20.735], [1.442, 3.799, 21.219], [1.443, 0.298, 21.221], [3.233, 2.081, 14.511], [8.96, 1.585, 17.583], [0.019, 0.11, 12.249], [3.023, 1.209, 15.802], [3.674, 10.385, 15.492], [8.553, 0.707, 15.401], [10.027, 7.778, 14.642], [7.966, 1.722, 16.418], [0.506, 1.178, 11.223], [9.058, -0.088, 11.84], [1.49, 1.036, 15.956], [3.622, 1.928, 16.993], [-0.023, 6.349, 14.496], [8.344, 3.058, 15.679]]}, "run_times": ["melt and quench of 2 cells with the learned potential PET-MAD, 64 runs (158 atoms): 2,179 to 6,415 s each on 4 vCPUs (AMD EPYC, Intel Xeon).", "r²SCAN relaxation, 128 runs (158 atoms): 103 to 735 s each on 16 vCPUs (AMD EPYC, Intel Xeon).", "HSE06 single point, 4 runs (158 atoms): 361 to 470 s each on 16 vCPUs (AMD EPYC)."]}